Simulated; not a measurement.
{"formula": "LiYbW2O8", "space_group": "P2/c", "property": "Bader charges", "method": {"name": "r²SCAN, with Bader's analysis of the density", "program": "our DFT code", "known_error": "In our tests on over 100 crystals, our DFT code's and VASP's mean charges of an element differed by 0.01 e in the median, and by about 0.3 e at most, in perchlorates, where our DFT code's match a calculation with all the electrons."}, "notes": ["Sites are numbered by element in the order of the structure's list, and are given only where an element's atoms differ by 0.05 e or more.", "A Bader charge is not an oxidation state: in a salt it's usually smaller, and in an alloy it also counts how the atoms share the space.", "Our own script averages the atoms' charges, and gives any maximum of the density on a bond between two like atoms of a non-metal or metalloid to those atoms.", "The values leave out spin–orbit coupling.", "The remaining notes are on the crystal's structure and ground state.", "r²SCAN binds trivalent Yb too weakly, by about 0.6 eV for each Yb atom beyond its usual error, and divalent YbCl₂ by 0.4, in our tests against measurement. It also puts Yb's filled 4f levels too high, which narrows the gap of a compound of divalent Yb or closes it.", "Beside the open 4f shell of trivalent Ce, Eu or Yb, the gap in r²SCAN usually opens at the 4f levels, and was 4 to 8 times too narrow in our tests on five oxides.", "With spin–orbit coupling a gap in r²SCAN is usually too narrow, so it needn't be nearer the real one than the gap without.", "r²SCAN can choose the wrong magnetic order, or give one to a crystal that really has none."], "caution": "The crystal's structure or ground state is in some doubt; see the notes after the results.", "values": {"mean_charges_e": {"Li": 0.92, "Yb": 2.26, "W": 3.1, "O": -1.17}, "charges_of_unlike_sites_e": {"O1": -1.25, "O2": -1.13, "O3": -1.12, "O4": -1.19}, "mean_basin_volumes_Å3": {"Li": 3.4, "Yb": 12.2, "W": 9.0, "O": 13.7}}, "structure": {"cell": {"a": 4.964, "b": 5.864, "c": 10.839, "beta": 114.73}, "sites": [["Li", "2e", 0, 0.2306, 0.25], ["Yb", "2f", 0.5, 0.8161, 0.25], ["W", "4g", 0.2654, 0.32, 0.0159], ["O", "4g", 0.1552, 0.3936, 0.5976], ["O", "4g", 0.2267, 0.1262, 0.1336], ["O", "4g", 0.2821, 0.1356, 0.8876], ["O", "4g", 0.3466, 0.4071, 0.3881]], "relaxed_in": "r²SCAN", "starting_structure": "a calculated one from the Materials Project"}, "ground_state": {"method": "r²SCAN", "program": "our DFT code", "energy_above_hull_meV_per_atom": 0, "magnetic_order": "antiferromagnetic", "kind_of_order_is_decided_in_this_method": false}, "notes_on_the_results": {"notes": ["The remaining notes are on the crystal's structure and ground state.", "The crystal's relaxation moved far from the starting structure.", "The magnetic order is undecided, since the lowest states are too close to rank with confidence.", "A distortion to a lower symmetry strains the crystal by up to 0.6% and shifts atoms by up to 0.03 Å, which is averaged out in the structure that is given."]}, "run_times": {"this_property": ["Our DFT code, r²SCAN single point with Bader charges (48 atoms, 84 k-points, spin-polarised): 15 min on 16 vCPUs (AMD EPYC)."]}}